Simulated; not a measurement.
{"formula": "PbTcO4Br", "space_group": "C2/m", "property": "relaxed structure and formation energy", "method": {"name": "r²SCAN+rVV10", "program": "dft"}, "notes": ["A learned potential took the relaxation's first steps, and DFT finished it. No distortion of lower symmetry was looked for, except any that an order of spins or orbitals brings, so the crystal may be unstable against one.", "The values with spin–orbit coupling rest on a further run, with no atom moved. All the others leave it out. In our tests on four compounds of Pb, formation energies lay 0.12 eV per atom below measured enthalpies on average without the coupling, and 0.03 below with it.", "The hull is built from a list of measured and predicted phases of these elements, in the same method. Most of those were relaxed by a learned potential and then loosely by DFT, which in a few left the potential's cell as it was.", "In our tests the cohesive energies of 22 transition metals missed by 0.4 eV per atom on average, and a compound carries its elements' errors in proportion.", "Without spin–orbit coupling, which lowers free atoms of Tl, Pb, Bi and Po, the cohesive energy is too high.", "The density takes Tc's mass number as 98.", "A label such as O1 counts that element's sites, in the structure's order.", "Our list of phases has no other structure of this formula, so none was compared.", "Technetium has no stable isotope, so this crystal is radioactive.", "The gap in r²SCAN+rVV10 is typically 20 to 30% too narrow, by our tests."], "structure": {"cell": {"a": 10.79, "b": 7.715, "c": 7.261, "beta": 104.55}, "sites": [["Pb", "4i", 0.2057, 0, 0.1272], ["Tc", "4i", 0.3657, 0, 0.7338], ["O", "4i", 0.28, 0, 0.5018], ["O", "4i", 0.4755, 0, 0.2562], ["O", "8j", 0.1714, 0.3216, 0.1461], ["Br", "4i", 0.0273, 0, 0.7515]], "relaxed_in": "r²SCAN+rVV10", "before_relaxation": {"source": "a calculated one from the Alexandria database", "space_group": "C2/m", "cell": {"a": 11.363, "b": 7.926, "c": 7.518, "beta": 106.65}, "sites": [["Pb", "4i", 0.2003, 0, 0.1292], ["Tc", "4i", 0.361, 0, 0.7354], ["O", "4i", 0.2915, 0, 0.4973], ["O", "4i", 0.4816, 0, 0.2229], ["O", "8j", 0.1842, 0.3217, 0.1619], ["Br", "4i", 0.0182, 0, 0.7563]]}}, "values": {"formation_energy_eV_per_atom": -1.408, "energy_above_hull_meV_per_atom": 30, "cohesive_energy_eV_per_atom": 4.64, "band_gap_eV": 2.05, "gap_is_direct": false, "least_direct_gap_eV": 2.15, "density_g_per_cm3": 5.1, "volume_Å3_per_atom": 20.89, "magnetic_order": "none", "formation_energy_with_spin_orbit_eV_per_atom": -1.362, "band_gap_with_spin_orbit_eV": 2.02, "least_direct_gap_with_spin_orbit_eV": 2.1, "dimensions_of_bonding": 3, "is_polar": false, "nearest_neighbours_Å": {"Tc–O": 1.7, "Pb–O": 2.52, "Pb–Br": 2.87}, "neighbours": {"Pb": "6 O at 2.52 to 2.99 Å and 2 Br at 2.87 and 2.92 Å", "Tc": "4 O (1 at 1.70, 1 at 1.71 and 2 at 1.73 Å) [TcO₄ tetrahedron]", "O1": "1 Tc at 1.71 Å and 1 Pb at 2.64 Å (Tc–O–Pb 165°)", "O2": "1 Tc at 1.70 Å and 1 Pb at 2.83 Å (Tc–O–Pb 164°)", "O3": "1 Tc at 1.73 Å and 2 Pb at 2.52 and 2.99 Å", "Br": "2 Pb at 2.87 and 2.92 Å (98° apart)"}, "shortest_distances_of_other_pairs_Å": {"Pb–Tc": 3.69}, "lowest_mixture_of_other_formulas": [{"formula": "PbTc2O8", "space_group": "P31m", "share_of_atoms": 0.786, "formation_energy_eV_per_atom": -1.542, "structure_is_by_analogy": true}, {"formula": "PbBr2", "space_group": "Pnma", "share_of_atoms": 0.214, "formation_energy_eV_per_atom": -1.055, "structure_is_from": "the Materials Project"}], "energy_above_that_mixture_meV_per_atom": 30}, "notes_on_the_results": {"notes": ["Through its 6 O and 2 Br, Pb shares edges with 3 Pb and 1 Tc, and corners with 4 Tc. Through its 4 O, Tc shares an edge with 1 Pb, and corners with 4 Pb.", "The formation energy is relative to fcc Pb, hcp Tc, O₂ molecules and solid Br₂.", "No moments survive from a start with parallel spins.", "The band gap is indirect, from the zone-boundary point k = (1, 0, 0) to the zone-boundary point k = (1, 0, −0.5). The least direct gap lies at the zone-boundary point k = (1, 0, 0). Here k is in the reciprocal axes of the conventional cell."], "on_the_method": {"known_error": "On compounds with a large volume per atom in our tests, it missed measured formation enthalpies by 0.06 eV per atom and volumes by 1.7% on average. Its competing phases and elements may have used any of our builds. Put on one zero, their energies agreed within 0.13 meV per atom in nine of ten, but about one magnetic run in fifty ended in another state."}}, "run_times": {"relaxation_and_ground_state": ["The learned potential PET-MAD, first guess at the structure, which DFT may not use (14 atoms): 14 s on 4 vCPUs (AMD EPYC).", "r²SCAN+rVV10 single point, 2 runs (14 atoms): 14 s (24 k-points) and 41 s (30 k-points, spin-polarised) on 4 vCPUs (Intel Xeon).", "r²SCAN+rVV10 relaxation, 2 runs (14 atoms): 13 s (30 k-points, 10 steps) and 16 s (144 k-points, 2 steps) on 16 vCPUs (Intel Xeon).", "r²SCAN+rVV10 single point with band energies, 2 runs (14 atoms, 30 k-points): 9 s (bands at 77 k-points) and 10 s (bands at 29 k-points) on 16 vCPUs (Intel Xeon).", "r²SCAN+rVV10 single point with band energies (14 atoms, 30 k-points, bands at 15 k-points): 11 s on 4 vCPUs (Intel Xeon).", "r²SCAN+rVV10+SOC single point with band energies (14 atoms, 24 k-points, bands at 12 k-points): 15 s on 16 vCPUs (Intel Xeon).", "Together these used 22 vCPU-minutes."]}}